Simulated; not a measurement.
{"formula": "Mg2ScCr3S8", "space_group": "R-3m", "property": "lattice thermal conductivity", "of": {"temperature_K": 600}, "method": {"name": "the phonons' Boltzmann equation with three-phonon, four-phonon and isotope scattering but none by spins, and wave-like tunnelling between branches, on forces from r²SCAN", "program": "The DFT code, phono3py 4.13 and FourPhonon 1.3, with our own scripts for the force constants", "known_error": "In our test of r²SCAN near 300 K on 44 crystals that are bonded in three dimensions, it lay typically 13% above single crystals' measured values and 50% above polycrystals', and one in ten was off by a factor of 2. None of those was a metal or a magnet, or held hydrogen."}, "notes": ["The crystal is taken as perfectly ordered, and any mixing of its elements on one kind of site, as in a solid solution, would usually lower the conductivity, and greatly if their masses differ widely.", "The conductivity is a mean over directions, for the perfect lattice as it is at 0 K, whether or not that survives to this temperature.", "The force constants were fitted to the forces in 46 randomly displaced supercells, with Born charges found by perturbation theory with PBEsol+U, on the crystal as relaxed in that, with a U of 2.8 eV on Cr.", "The forces are those of the antiferromagnetic state that was calculated, at 0 K. Heat that the spins carry is left out, and so is their scattering of phonons. That scattering would lower the lattice's part, above all where the spins are disordered. In our test at 300 K, MnF₂, MnO and MnTe, and NiO and Fe₂O₃ with a U, came out at 0.7 to 1.4 times their measured conductivities, but Cr₂O₃ at 3.4 times.", "The strongest bonds set the cubic forces' share, which says little of a loosely held atom.", "The carriers' medians are weighted by the heat that each mode carries, and that of the free path needn't be the product of the other two. These medians follow whichever modes still carry the heat, so more scattering can raise them.", "Branches are counted from the lowest at each wavevector.", "The phonons' mesh has 729 wavevectors, and a listed mode's share of the heat is that of all its equivalent wavevectors together. The modes nearest Γ also stand for the longer waves that the mesh misses, so their shares, and those of the lowest frequencies, depend on the mesh.", "Tunnelling between branches is in the conductivity, and is left out of the shares of the heat and of the medians.", "An element's sites are numbered in the order in which the structure lists them.", "The heat capacity and the diffusivity too are the vibrations' alone.", "Wavevectors q are in the reciprocal axes of the conventional cell.", "The remaining notes are on the crystal's structure and ground state.", "r²SCAN can choose the wrong magnetic order, or give one to a crystal that really has none."], "caution": "The crystal's structure or ground state is in some doubt; see the notes after the results.", "structure": {"cell": {"a": 7.28, "c": 17.864}, "sites": [["Mg", "6c", 0, 0, 0.3756], ["Sc", "3a", 0, 0, 0], ["Cr", "9d", 0.5, 0, 0.5], ["S", "6c", 0, 0, 0.2374], ["S", "18h", 0.1549, 0.8451, 0.0919]], "relaxed_in": "r²SCAN", "starting_structure": "a calculated one from the Materials Project"}, "values": {"conductivity_W_per_m_K": 7.0, "conductivity_by_axis_W_per_m_K": {"a": 7.0, "b": 7.0, "c": 7.0}, "isotopically_pure_conductivity_W_per_m_K": 7.0, "conductivity_in_100_nm_grains_W_per_m_K": 4.2, "frequency_below_which_heat_is_carried_in_100_nm_grains_cm-1": {"50%": 75, "90%": 202}, "percent_of_heat_by_the_lowest_three_branches_in_100_nm_grains": 70, "lattice_thermal_diffusivity_mm2_per_s": 3.4, "isochoric_heat_capacity_MJ_per_m3_K": 2.05, "heat_carriers": {"median_free_path_nm": 64, "median_speed_km_per_s": 3.3, "median_lifetime_ps": 16, "percent_of_heat_capacity_that_carries_half_the_heat": 0.71}, "frequency_below_which_heat_is_carried_cm-1": {"50%": 58, "90%": 157}, "percent_of_heat_by_frequency_cm-1": {"0 to 25": 9, "25 to 50": 32, "50 to 75": 27, "75 to 100": 13, "100 to 125": 4, "125 to 150": 4, "150 to 175": 3, "175 to 200": 2, "200 to 225": 1, "over 225": 5}, "percent_of_heat_by_branch": {"1": 22, "2": 35, "3": 24, "4": 1, "5": 3, "6": 1, "7 to 42": 13}, "modes_that_carry_the_most_heat": [{"branch": 3, "at": "q = (1/9, 0, 0)", "equivalent_wavevectors": 6, "frequency_cm-1": 39, "speed_km_per_s": 6.6, "lifetime_ps": 47, "percent_of_heat": 6.5}, {"branch": 2, "at": "q = (1/9, 0, 0)", "equivalent_wavevectors": 6, "frequency_cm-1": 20, "speed_km_per_s": 3.6, "lifetime_ps": 96, "percent_of_heat": 4.0}, {"branch": 2, "at": "q = (1/9, 0, 1/3)", "equivalent_wavevectors": 6, "frequency_cm-1": 32, "speed_km_per_s": 3.7, "lifetime_ps": 67, "percent_of_heat": 2.8}, {"branch": 2, "at": "q = (0, 1/9, 1/3)", "equivalent_wavevectors": 6, "frequency_cm-1": 32, "speed_km_per_s": 3.6, "lifetime_ps": 68, "percent_of_heat": 2.6}, {"branch": 3, "at": "q = (1/9, 0, 1/3)", "equivalent_wavevectors": 6, "frequency_cm-1": 55, "speed_km_per_s": 6.2, "lifetime_ps": 22, "percent_of_heat": 2.5}, {"branch": 3, "at": "q = (0, 0, 1/3)", "equivalent_wavevectors": 2, "frequency_cm-1": 42, "speed_km_per_s": 6.6, "lifetime_ps": 44, "percent_of_heat": 2.5}, {"branch": 1, "at": "q = (1/9, 0, 0)", "equivalent_wavevectors": 6, "frequency_cm-1": 17, "speed_km_per_s": 3.1, "lifetime_ps": 80, "percent_of_heat": 2.4}, {"branch": 1, "at": "q = (0, 1/9, 1/3)", "equivalent_wavevectors": 6, "frequency_cm-1": 31, "speed_km_per_s": 3.7, "lifetime_ps": 58, "percent_of_heat": 2.4}], "heat_capacity_weighted_anharmonic_linewidth_percent_of_frequency": 1.6, "cubic_forces_at_classical_thermal_displacements_percent_of_harmonic": 23, "four_phonon_percent_of_heat_carrying_phonons_scattering": 10, "tunnelling_percent_of_conductivity": 5}, "ground_state": {"method": "r²SCAN", "program": "dft", "energy_above_hull_meV_per_atom": 21, "magnetic_order": "antiferromagnetic"}, "notes_on_the_results": {"notes": ["The conductivity would be 11% higher without four-phonon scattering, and unchanged in the relaxation-time approximation.", "Our own correction for the longest sound waves, which phono3py's mesh samples poorly, gives 13% of the conductivity.", "The grains' walls are taken to scatter every phonon. The conductivity in grains includes 0.37 W/(m K) of tunnelling, which was calculated again with the walls' scattering added to the modes' widths.", "Tunnelling isn't calculated again for the mean values without four-phonon scattering and with one isotope of each element, but is held at 0.38 W/(m K).", "By the fitted force constants, the lowest optical mode at Γ is 117 cm⁻¹, with 41% of its kinetic energy on S (30% on S2 and 11% on S1), 32% on Sc and 26% on Cr; and the lowest mode of the waves that double the cell, at q = (1/2, 0, 1/2), is 65 cm⁻¹, moving the atoms mostly along c, with 52% of its kinetic energy on S (45% on S2), 27% on Cr and 16% on Sc. A mode can be low because its atoms are heavy, so these shares needn't show which atom is held most loosely.", "A separate calculation of its harmonic spectrum, by frozen waves, found no imaginary mode at its own wavevectors.", "The remaining notes are on the crystal's structure and ground state.", "Without a U, the gap in r²SCAN of a compound with moments on an open d shell can be several times too narrow."]}, "run_times": {"this_property": ["Drawing of randomly displaced supercells: 2 s on 4 vCPUs (Intel Xeon).", "r²SCAN single point, 36 runs (spin-polarised): from 26 s (84 atoms, 6 k-points) to 2.2 min (140 atoms, 2×2×2 k-mesh) on 16 vCPUs, summing to 45 min.", "r²SCAN single point, 10 runs (spin-polarised): from 67 s (84 atoms, 6 k-points) to 12 min (140 atoms, 3 k-points) on 4 vCPUs, summing to 40 min.", "r²SCAN single point, 4 runs (spin-polarised): from 5 s (112 atoms, 6 k-points) to 5 s (140 atoms, 4 k-points) on one H100 GPU, summing to 19 s.", "PBEsol+U single point, 2 runs (28 atoms, spin-polarised): 16 s (25 k-points) and 38 s (108 k-points) on 4 vCPUs.", "PBEsol+U relaxation (28 atoms, 25 k-points, spin-polarised, 5 steps): 36 s on 4 vCPUs (Intel Xeon 6975P-C).", "PBEsol+U single point with band energies, 2 runs (28 atoms, 108 k-points, spin-polarised): 40 s (bands at 9 k-points) and 85 s (bands at 26 k-points) on 4 vCPUs.", "PBEsol+U DFPT permittivity and Born charges with their ground state (28 atoms, 32 k-points, further k-points of its own for the field's response, spin-polarised): 7.6 min on 4 vCPUs (Intel Xeon 6975P-C).", "phono3py and FourPhonon, phonon Boltzmann transport with three-phonon scattering and randomly sampled four-phonon processes, after a fit of force constants to given forces (14 atoms, 729 three-phonon q-points): 8.0 min on 16 vCPUs (AMD EPYC).", "Together these used 17 vCPU-hours and 19 s of an H100."]}}